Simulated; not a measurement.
{"formula": "Cs4ZnSb2", "space_group": "R-3m", "property": "relaxed structure and formation energy", "method": {"name": "r²SCAN+rVV10", "program": "dft"}, "notes": ["A learned potential took the relaxation's first steps, and DFT finished it. No distortion of lower symmetry was looked for, except any that an order of spins or orbitals brings, so the crystal may be unstable against one.", "The values with spin–orbit coupling rest on a further run, with no atom moved. All the others leave it out.", "The hull is built from a list of measured and predicted phases of these elements, in the same method. Most of those were relaxed by a learned potential and then loosely by DFT, which in a few left the potential's cell as it was.", "A label such as Cs1 counts that element's sites, in the structure's order.", "The formation energy is relative to bcc Cs, hcp Zn and rhombohedral Sb.", "Our list of phases has no other structure of this formula, so none was compared.", "The gap in r²SCAN+rVV10 is typically 20 to 30% too narrow, by our tests."], "values": {"formation_energy_eV_per_atom": -0.586, "energy_above_hull_meV_per_atom": 0, "cohesive_energy_eV_per_atom": 2.07, "band_gap_eV": 1.21, "gap_is_direct": false, "least_direct_gap_eV": 1.43, "density_g_per_cm3": 3.88, "volume_Å3_per_atom": 51.45, "magnetic_order": "none", "formation_energy_with_spin_orbit_eV_per_atom": -0.588, "band_gap_with_spin_orbit_eV": 1.19, "least_direct_gap_with_spin_orbit_eV": 1.29, "dimensions_of_bonding": 3, "is_polar": false, "nearest_neighbours_Å": {"Zn–Sb": 2.47, "Cs–Sb": 3.8, "Cs–Zn": 3.87}, "neighbours": {"Cs1": "4 Sb (1 at 3.80 and 3 at 3.94 Å) and 7 Cs (3 at 4.46, 3 at 4.60 and 1 at 4.88 Å)", "Cs2": "3 Zn at 3.87 Å, 3 Sb at 3.96 Å and 7 Cs (3 at 4.30, 3 at 4.60 and 1 at 4.88 Å)", "Zn": "2 Sb at 2.47 Å (180° apart) and 6 Cs at 3.87 Å", "Sb": "1 Zn at 2.47 Å and 7 Cs (1 at 3.80, 3 at 3.94 and 3 at 3.96 Å)"}, "lowest_mixture_of_other_formulas": [{"formula": "Cs3Sb", "space_group": "Pmmn", "share_of_atoms": 0.571, "formation_energy_eV_per_atom": -0.578, "structure_is_from": "our own calculations"}, {"formula": "CsZnSb", "space_group": "P6_3/mmc", "share_of_atoms": 0.429, "formation_energy_eV_per_atom": -0.504, "structure_is_by_analogy": true}], "energy_above_that_mixture_meV_per_atom": -40}, "structure": {"cell": {"a": 6.429, "c": 30.19}, "sites": [["Cs", "6c", 0, 0, 0.2076], ["Cs", "6c", 0, 0, 0.3693], ["Zn", "3a", 0, 0, 0], ["Sb", "6c", 0, 0, 0.0817]], "relaxed_in": "r²SCAN+rVV10", "before_relaxation": {"source": "a calculated one from the Open Quantum Materials Database", "space_group": "R-3m", "cell": {"a": 6.568, "c": 30.577}, "sites": [["Cs", "6c", 0, 0, 0.2083], ["Cs", "6c", 0, 0, 0.3748], ["Zn", "3a", 0, 0, 0], ["Sb", "6c", 0, 0, 0.0823]]}}, "notes_on_the_results": {"notes": ["The relaxed crystal is itself among the listed phases, one from OQMD.", "No moments survive from a start with parallel spins.", "The band gap is indirect, from the zone-boundary point k = (0.5, 0, 0.5) to Γ. The least direct gap lies at Γ. Here k is in the reciprocal axes of the conventional cell."], "on_the_method": {"known_error": "On compounds with a large volume per atom in our tests, it missed measured formation enthalpies by 0.06 eV per atom and volumes by 1.7% on average. Its competing phases and elements may have used any of our builds. Put on one zero, their energies agreed within 0.13 meV per atom in nine of ten, but about one magnetic run in fifty ended in another state."}}, "run_times": {"relaxation_and_ground_state": ["The learned potential PET-MAD, first guess at the structure, which DFT may not use (7 atoms): 13 s on 4 vCPUs (AMD EPYC).", "r²SCAN+rVV10 single point, 2 runs (7 atoms): 7 s (25 k-points) and 11 s (36 k-points, spin-polarised) on 4 vCPUs (Intel Xeon).", "r²SCAN+rVV10 relaxation (7 atoms, 36 k-points, 6 steps): 16 s on 4 vCPUs (AMD EPYC).", "r²SCAN+rVV10 relaxation (7 atoms, 108 k-points, 2 steps): 6 s on 16 vCPUs (AMD EPYC).", "r²SCAN+rVV10 single point with band energies, 2 runs (7 atoms, 36 k-points): 12 s (bands at 19 k-points) and 16 s (bands at 40 k-points) on 4 vCPUs (Intel Xeon).", "r²SCAN+rVV10+SOC single point with band energies (7 atoms, 25 k-points, bands at 10 k-points): 6 s on 16 vCPUs (AMD EPYC).", "Together these used 8.2 vCPU-minutes."]}}